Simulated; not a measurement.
{"formula": "SrBiSbO6", "space_group": "P-31c", "property": "phonon spectrum", "method": {"name": "harmonic phonons by finite displacements in r²SCAN", "program": "The DFT code for the forces and phonopy 4.13 for the interpolation, with our own scripts for the force constants and sums", "known_error": "In our tests of r²SCAN on insulators without moments, the highest optical frequency at Γ, without any longitudinal shift, was typically 1.3% from the measured one (91 crystals) and the entropy at 298 K 1.2% (62), with nine in ten within about 6 and 4%, but one soft polar mode was 30% too low."}, "notes": ["The force constants are from frozen waves at 4 distinct wavevectors, on a superlattice that is at least 10 Å across.", "The LO–TO splitting is from Born charges and ε∞ found by perturbation theory with r²SCAN.", "The optical frequencies at Γ are without the shift of the longitudinal modes.", "The sums over the modes are given whether or not the crystal survives to each temperature, and leave out anharmonicity and thermal expansion.", "An instability between the calculated wavevectors could be missed, as could a weak one to a uniform strain.", "The Debye temperature is that of a Debye spectrum with the same mean frequency, and can lie far from the usual one, which rests on the sound waves.", "The dispersion's lines are in the reciprocal axes of the conventional cell, and run from Γ up to the wave that doubles the primitive cell. A point with * is interpolated, which is least sure for the lowest branches, and can make a real mode imaginary. At ζ = 0 the longitudinal modes have their shift for that direction.", "The vibrations are calculated without spin–orbit coupling, which can shift them with such heavy atoms.", "The remaining notes are on the crystal's structure and ground state.", "The gap in r²SCAN is typically 20 to 30% too narrow, by our tests."], "values": {"has_imaginary_modes": false, "highest_frequency_cm-1": 651, "optical_frequencies_at_gamma_cm-1": [56, 56, 78, 110, 110, 116, 116, 124, 124, 132, 175, 175, 175, 193, 193, 242, 250, 252, 252, 258, 258, 270, 283, 283, 287, 291, 291, 458, 458, 465, 465, 482, 482, 491, 491, 515, 515, 519, 519, 519, 544, 569, 586, 589, 615, 615, 619, 619, 632, 642, 644], "highest_longitudinal_frequency_at_gamma_cm-1": 649, "frequencies_at_zone_boundary_cm-1": {"A": [37, 37, 37, 37, 55, 55, 116, 116, 118, 118, 118, 118, 175, 175, 184, 184, 184, 184, 244, 244, 255, 255, 255, 255, 281, 281, 287, 287, 287, 287, 461, 461, 461, 461, 488, 488, 488, 488, 517, 517, 517, 517, 547, 547, 588, 588, 617, 617, 617, 617, 632, 632, 643, 643], "M": [41, 57, 61, 79, 86, 102, 102, 110, 112, 125, 129, 135, 153, 168, 180, 184, 191, 194, 218, 222, 224, 238, 239, 243, 249, 253, 300, 305, 336, 346, 462, 463, 463, 465, 492, 496, 518, 520, 525, 545, 547, 547, 556, 559, 564, 570, 598, 599, 614, 617, 629, 633, 649, 650], "L": [60, 60, 63, 63, 88, 88, 113, 113, 119, 119, 129, 129, 161, 161, 180, 180, 195, 195, 220, 220, 231, 231, 245, 245, 248, 248, 303, 303, 342, 342, 462, 462, 464, 464, 494, 494, 524, 524, 533, 533, 545, 545, 551, 551, 574, 574, 598, 598, 615, 615, 632, 632, 649, 649]}, "dispersion_cm-1": {"(ζ, 0, 0)": {"ζ = 0": [0, 0, 0, 56, 56, 78, 109, 109, 116, 116, 124, 132, 133, 175, 175, 176, 193, 193, 242, 250, 252, 258, 258, 262, 270, 283, 287, 291, 291, 319, 458, 460, 465, 465, 482, 491, 491, 514, 515, 519, 519, 519, 544, 569, 586, 589, 599, 615, 619, 619, 632, 642, 644, 649], "ζ = 1/4*": [38, 47, 51, 65, 90, 98, 99, 108, 111, 120, 123, 127, 131, 157, 179, 184, 188, 198, 233, 238, 241, 246, 250, 254, 257, 270, 291, 298, 328, 330, 460, 464, 464, 469, 488, 489, 513, 515, 521, 526, 527, 533, 546, 563, 583, 591, 593, 599, 617, 618, 633, 636, 645, 651], "ζ = 1/2": [41, 57, 61, 79, 86, 102, 102, 110, 112, 125, 129, 135, 153, 168, 180, 184, 191, 194, 218, 222, 224, 238, 239, 243, 249, 253, 300, 305, 336, 346, 462, 463, 463, 465, 492, 496, 518, 520, 525, 545, 547, 547, 556, 559, 564, 570, 598, 599, 614, 617, 629, 633, 649, 650]}, "(ζ, ζ, 0)": {"ζ = 0": [0, 0, 0, 56, 56, 78, 109, 109, 116, 116, 124, 132, 133, 175, 175, 176, 193, 193, 242, 250, 252, 258, 258, 262, 270, 283, 287, 291, 291, 319, 458, 460, 465, 465, 482, 491, 491, 514, 515, 519, 519, 519, 544, 569, 586, 589, 599, 615, 619, 619, 632, 642, 644, 649], "ζ = 1/3*": [66, 66, 84, 84, 95, 96, 102, 102, 115, 115, 130, 133, 162, 162, 179, 183, 183, 185, 215, 215, 229, 229, 252, 253, 253, 259, 285, 285, 343, 353, 444, 446, 485, 485, 491, 496, 522, 522, 535, 543, 543, 549, 549, 557, 569, 569, 598, 598, 613, 613, 626, 632, 650, 650], "ζ = 1/2": [41, 57, 61, 79, 86, 102, 102, 110, 112, 125, 129, 135, 153, 168, 180, 184, 191, 194, 218, 222, 224, 238, 239, 243, 249, 253, 300, 305, 336, 346, 462, 463, 463, 465, 492, 496, 518, 520, 525, 545, 547, 547, 556, 559, 564, 570, 598, 599, 614, 617, 629, 633, 649, 650]}, "(0, 0, ζ)": {"ζ = 0": [0, 0, 0, 56, 56, 78, 109, 109, 116, 118, 124, 124, 172, 175, 175, 175, 193, 193, 244, 250, 252, 252, 258, 258, 270, 283, 283, 287, 291, 291, 458, 458, 465, 465, 482, 482, 491, 491, 515, 515, 519, 519, 544, 549, 586, 589, 615, 615, 619, 619, 632, 632, 642, 644], "ζ = 1/4*": [19, 19, 29, 51, 51, 72, 112, 112, 116, 118, 122, 122, 173, 175, 177, 177, 190, 190, 243, 247, 253, 253, 257, 257, 274, 285, 285, 286, 290, 290, 459, 459, 463, 463, 484, 484, 490, 490, 515, 515, 518, 518, 545, 549, 587, 589, 616, 616, 619, 619, 632, 632, 643, 644], "ζ = 1/2": [37, 37, 37, 37, 55, 55, 116, 116, 118, 118, 118, 118, 175, 175, 184, 184, 184, 184, 244, 244, 255, 255, 255, 255, 281, 281, 287, 287, 287, 287, 461, 461, 461, 461, 488, 488, 488, 488, 517, 517, 517, 517, 547, 547, 588, 588, 617, 617, 617, 617, 632, 632, 643, 643]}}, "density_of_states": {"bin_width_cm-1": 40, "percent_of_modes": [1, 7, 10, 7, 8, 6, 9, 4, 3, 0, 0, 7, 7, 11, 7, 8, 4]}, "mean_frequency_cm-1": 345, "mean_frequency_by_element_cm-1": {"Sr": 124, "Bi": 158, "Sb": 230, "O": 432}, "debye_temperature_of_the_mean_frequency_K": 662, "widest_gap_cm-1": 91, "branch_groups": [{"branches": 18, "range_cm-1": [0, 200], "kinetic_energy_percent": {"Sr": 32, "O": 28, "Bi": 25, "Sb": 16}}, {"branches": 12, "range_cm-1": [208, 353], "kinetic_energy_percent": {"O": 69, "Sb": 19}}, {"branches": 24, "range_cm-1": [444, 651], "kinetic_energy_percent": {"O": 95}}], "zero_point_energy_meV_per_atom": 64.2, "vibrational_free_energy_meV_per_atom": {"50 K": 64, "100 K": 62, "200 K": 51, "298 K": 33, "600 K": -60, "1000 K": -238}, "vibrational_entropy_J_per_K_mol_atoms": {"50 K": 2.0, "100 K": 6.2, "200 K": 14.4, "298 K": 21.3, "600 K": 36.4, "1000 K": 48.6}, "isochoric_heat_capacity_J_per_K_mol_atoms": {"50 K": 3.8, "100 K": 8.6, "200 K": 15.3, "298 K": 19.2, "600 K": 23.2, "1000 K": 24.3}, "isochoric_specific_heat_at_298_K_J_per_g_K": 0.336, "mean_on_site_force_constant_N_per_m": {"Sr": 92, "Bi": 497, "Sb": 560, "O": 203}, "rms_displacement_along_one_axis_at_298_K_Å": {"Sr": 0.091, "Bi": 0.073, "Sb": 0.072, "O": 0.095}, "rms_displacement_along_one_axis_at_0_K_Å": {"Sr": 0.042, "Bi": 0.029, "Sb": 0.032, "O": 0.058}, "rms_displacement_by_axis_at_298_K_Å": {"Sr": {"c": 0.079, "perpendicular to c": 0.096}, "Bi": {"c": 0.087, "perpendicular to c": 0.065}, "Sb": {"c": 0.084, "perpendicular to c": 0.065}, "O": {"c": 0.099, "perpendicular to c": 0.092}}}, "structure": {"cell": {"a": 5.435, "c": 10.744}, "sites": [["Sr", "2b", 0, 0, 0], ["Bi", "2c", "1/3", "2/3", 0.25], ["Sb", "2d", "2/3", "1/3", 0.25], ["O", "12i", 0.0151, 0.3814, 0.6445]], "relaxed_in": "r²SCAN", "starting_structure": "a calculated one from the Alexandria database"}, "ground_state": {"method": "r²SCAN", "program": "dft", "energy_above_hull_meV_per_atom": 14, "magnetic_order": "none"}, "notes_on_the_results": {"notes": ["The zone's boundary is listed only where a wave doubles the cell. The softest mode there has 44% of its kinetic energy on Bi, 25% on Sb, 19% on O and 12% on Sr, and moves the atoms mostly perpendicular to c."]}, "run_times": {"this_property": ["r²SCAN single point (18 atoms, 96 k-points): 19 s on 4 vCPUs (AMD EPYC).", "r²SCAN single point, 47 runs: from 11 s (18 atoms, 96 k-points) to 33 s (36 atoms, 48 k-points) on 16 vCPUs, summing to 18 min.", "r²SCAN DFPT permittivity and Born charges with their ground state (18 atoms, 75 k-points, further k-points of its own for the field's response): 17 s on 16 vCPUs (AMD EPYC).", "phonopy, phonon spectrum and thermal properties from given force constants (18 atoms): 6 s on 4 vCPUs (Intel Xeon).", "phonopy, phonon density of states from given force constants (18 atoms): 3 s on 4 vCPUs (Intel Xeon).", "phonopy, phonon dispersion from given force constants (18 atoms): 2 s on 4 vCPUs (Intel Xeon).", "Together these used 4.9 vCPU-hours."]}}